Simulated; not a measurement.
{"formula": "Eu5(BO3)3F", "space_group": "Pnma", "property": "effective masses", "method": {"name": "r²SCAN without spin–orbit coupling or phonons, as the bare bands' conductivity masses, averaged over each edge's carriers at 300 K", "program": "The DFT code and BoltzTraP2 26.3.1", "known_error": "We have no test on magnets or on bands as narrow as its holes', whose masses depend strongly on the functional, and whose real carriers often hop as small polarons."}, "notes": ["A carrier's mass is the harmonic mean over directions.", "The distance to the next band is the least at one k-point, among the states within 0.1 eV of the edge.", "A density-of-states mass is that of one band with both spins which would hold as many carriers.", "Spin–orbit coupling on its heavy atoms can change the masses markedly.", "The moments are held in their order, which a real crystal may have lost at 300 K. Another order, even of nearly the same energy, can halve or double a heavy mass.", "Values are capped at 50 mₑ. A heavier mass is only rough, and the interpolation's noise can make it far too light.", "r²SCAN puts europium's filled 4f states too high, so the holes here may be theirs where a real crystal's aren't.", "The remaining notes are on the crystal's structure and ground state.", "r²SCAN can make the volume of a compound of divalent Eu 5% too small.", "r²SCAN puts europium's filled 4f states too high, so the real gap may be much wider than r²SCAN's.", "r²SCAN can choose the wrong magnetic order, or give one to a crystal that really has none."], "caution": "Some of these results are doubtful; see the notes after them.", "values": {"electron_mass_mₑ": 0.68, "electron_masses_by_direction_mₑ": {"along a": 0.6, "along b": 0.67, "along c": 0.8}, "electron_density_of_states_mass_mₑ": 0.43, "effective_density_of_conduction_states_at_300_K_per_cm3": 7e+18, "conduction_bottom_at": "Γ", "distance_to_the_next_conduction_band_of_its_spin_eV": 0.4, "distance_to_the_conduction_bottom_of_the_other_spin_eV": 0.31, "hole_mass_mₑ": "over 50", "hole_masses_by_direction_mₑ": {"along a": "over 50", "along b": "over 50", "along c": "over 50"}, "hole_density_of_states_mass_mₑ": 30, "effective_density_of_valence_states_at_300_K_per_cm3": 4.1e+21, "valence_top_at": "Γ", "distance_to_the_next_valence_band_of_its_spin_eV": 0.0, "distance_to_the_valence_top_of_the_other_spin_eV": "over 3"}, "structure": {"cell": {"a": 7.169, "b": 14.008, "c": 9.789}, "sites": [["Eu", "4c", 0.2153, 0.25, 0.0203], ["Eu", "8d", 0.028, 0.6125, 0.2537], ["Eu", "8d", 0.2526, 0.12, 0.3734], ["B", "4c", 0.2198, 0.25, 0.6113], ["B", "8d", 0.1996, 0.0387, 0.0605], ["O", "4c", 0.0566, 0.25, 0.5381], ["O", "4c", 0.2176, 0.25, 0.7532], ["O", "4c", 0.3881, 0.25, 0.5445], ["O", "8d", 0.094, 0.0919, 0.1509], ["O", "8d", 0.22, 0.0456, 0.6034], ["O", "8d", 0.2208, 0.0677, 0.9261], ["F", "4c", 0.3783, 0.25, 0.2358]], "relaxed_in": "r²SCAN", "starting_structure": "a calculated one from the Materials Project"}, "ground_state": {"method": "r²SCAN", "program": "dft", "energy_above_hull_meV_per_atom": 16, "magnetic_order": "ferromagnetic"}, "notes_on_the_results": {"notes": ["Holes, whose edge lies at Γ: 410 mₑ along a, 1200 along b and 4300 along c, with a harmonic mean of 860. Their density-of-states mass, that of one band with both spins which would hold as many carriers as all their valleys do, is 30.1 mₑ. At the edge's own wavevector, the next band of its spin lies 0.01 eV lower. Among the states within 0.1 eV of the edge, that vertical distance falls to zero. The other spin's edge lies about 4.47 eV lower.", "The gap of these bands, 0.35 eV, is well under HSE06's, 2.25, so their edges may be other states than the real ones, or have other shapes.", "The remaining notes are on the crystal's structure and ground state.", "Going by its formulas, the lowest mixture of competing phases holds more trivalent Eu than the crystal does. r²SCAN binds that ion too weakly, and so puts the crystal too low against that mixture."]}, "run_times": {"this_property": ["r²SCAN single point with band energies, 10 runs (72 atoms, 54 k-points, spin-polarised): from 2.0 min (bands at 45 k-points) to 17 min (bands at 104 k-points) on 16 vCPUs, summing to 85 min.", "BoltzTraP2, band interpolation and Boltzmann transport (72 atoms, 143 bands, 224 irreducible k-points): 26 s on 4 vCPUs (AMD EPYC).", "Together these used 23 vCPU-hours."]}}